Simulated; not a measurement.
{"formula": "CuCoF5", "space_group": "C2/c", "property": "magnetic ground state among collinear orders", "method": {"name": "r²SCAN+U (U = 2.3 eV on Co)", "program": "dft", "known_error": "On oxides and halides with a U in our tests, it told rightly whether a magnet has a net moment or is an antiferromagnet in 158 of 184, missed measured ordered moments by 0.3 μB on average, and gave an order to 10 of 11 that really have none. Its competing phases and elements may have used one too. Put on one zero, their energies agreed within 0.13 meV per atom in nine of ten, but about one magnetic run in fifty ended in another state."}, "notes": ["The moments are spins alone, and a site's is that within a sphere whose radius is about 0.4 of its atom's shortest bond.", "A label such as F2 counts that element's sites, in the structure's order."], "caution": "Some of these results are doubtful; see the notes after them.", "structure": {"cell": {"a": 6.923, "b": 7.35, "c": 7.488, "beta": 113.04}, "sites": [["Cu", "4a", 0, 0, 0], ["Co", "4b", 0, 0.5, 0], ["F", "4e", 0, 0.4501, 0.25], ["F", "8f", 0.0264, 0.2516, 0.9691], ["F", "8f", 0.1964, 0.0324, 0.3855]], "relaxed_in": "r²SCAN+U (U = 2.3 eV on Co)", "starting_structure": "a guess, made by putting other elements into another crystal's structure, and relaxing or resizing it with learned potentials"}, "values": {"magnetic_order": "antiferromagnetic", "kind_of_order_is_decided_in_this_method": true, "net_moment_μB_per_formula_unit": 0.0, "site_moments_μB": {"Cu": [0.72, -0.72], "Co": [3.09, -3.09], "F2": [0.08, -0.08]}, "list_of_orders": [{"order": "the ground state's order (spins opposed in all of the Co–Cu pairs at 3.45 Å, all at 3.64 Å, all of the Cu–Cu pairs at 3.70 Å and all of the Co–Co pairs at 3.70 Å)", "energy_meV_per_magnetic_atom": -97}, {"order": "spins opposed in none of the Co–Cu pairs at 3.45 Å, all at 3.64 Å, all of the Cu–Cu pairs at 3.70 Å and all of the Co–Co pairs at 3.70 Å", "energy_meV_per_magnetic_atom": -88}, {"order": "spins opposed in all of the Co–Cu pairs at 3.45 Å, all at 3.64 Å, half of the Cu–Cu pairs at 3.70 Å and half of the Co–Co pairs at 3.70 Å", "energy_meV_per_magnetic_atom": -83}, {"order": "Co opposed to Cu (spins opposed in all of the Co–Cu pairs at 3.45 Å, all at 3.64 Å, none of the Cu–Cu pairs at 3.70 Å and none of the Co–Co pairs at 3.70 Å)", "energy_meV_per_magnetic_atom": -67}, {"order": "parallel spins", "energy_meV_per_magnetic_atom": 0}]}, "ground_state": {"method": "r²SCAN+U", "program": "dft", "energy_above_hull_meV_per_atom": 16}, "notes_on_the_results": {"notes": ["By their coarse meshes of k-points, the list's energies can be several meV off.", "Spins are opposed in all of the Co–Cu pairs at 3.46 Å and in all at 3.67 Å. The spins form alternating (1 1 −1) layers, 2.3 Å apart. The pairs that F bridges at over 140° are Co–F–Cu at 3.67 Å (159°), all opposed; and Co–F–Co at 3.74 Å (158°), all opposed.", "This is the lowest state found from 19 collinear starts. The list's distances and energies, per Cu or Co atom, are from rougher runs with fewer k-points, on the structure relaxed from parallel spins. With the two compared states relaxed and with the full k-points, this state lies 105 meV per Cu or Co atom below parallel spins. The list leaves out further states, from −77 up.", "The electrons with a U may settle in several states, and this is the lowest that a search found in this cell.", "The crystal has moments on Cu, which has no U, and in our tests on such compounds the gap in r²SCAN+U was typically a third of HSE06's."]}}